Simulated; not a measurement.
{"formula": "InI", "space_group": "Cmcm", "property": "relaxed structure and ground state", "method": {"name": "PBE", "program": "VASP 6.6.1", "in_general": "The crystal is relaxed with density functional theory in VASP, a plane-wave PAW code, using PBE, a GGA functional, with spin. DFT starts from a learned potential's guess (PET-MAD or PET-OMat) where that lies near the starting structure, and from the starting structure too where the guess goes far. A few collinear magnetic orders are tried wherever a moment survives, and the relaxation keeps the starting symmetry unless such an order lowers it. All this is at 0 K, for perfectly ordered crystals, without zero-point energy, spin–orbit coupling, a Hubbard U or long-range dispersion forces. VASP gives the energies, forces and stresses, and our own optimiser moves the atoms and the cell, with the stress corrected for the finite cutoff.", "caveats": ["Spin–orbit coupling, which is left out, may narrow this gap. In our tests on 207 iodides, pooled over methods from PBE and r²SCAN to hybrids and G₀W₀, it took 0.2 eV off the gap in the median, and up to 0.5."]}, "values": {"volume_Å3_per_atom": 39.22, "density_g_per_cm3": 5.12, "formation_energy_eV_per_atom": -0.48, "band_gap_eV": 1.39, "least_direct_gap_eV": 1.39, "magnetic_order": "none"}, "structure": {"cell": {"a": 4.871, "b": 13.051, "c": 4.935}, "sites": [["In", "4c", 0, 0.1061, 0.25], ["I", "4c", 0, 0.3564, 0.25]], "relaxed_in": "PBE", "starting_structure": "a measured one from the Crystallography Open Database", "before_relaxation": {"space_group": "Cmcm", "cell": {"a": 4.763, "b": 12.781, "c": 4.909}, "sites": [["In", "4c", 0, 0.1014, 0.25], ["I", "4c", 0, 0.3557, 0.25]]}}, "measured": ["Measured at an unlisted temperature: a = 4.763 Å, b = 12.781 Å and c = 4.909 Å (Meyer and Staffel, Zeitschrift für anorganische und allgemeine Chemie 574, 114, 1989; COD 1541230). The relaxed volume is 5.0% larger. In the measured cell, the relaxed fractional coordinates put every atom within 0.06 Å of its measured place."], "notes_on_the_results": {"notes": ["Relaxed InI: space group Cmcm, 4 atoms in the primitive cell, 39.22 Å³ per atom, 5.12 g/cm³", "Neighbours: In has 5 I (1 at 3.27 and 4 at 3.50 Å) and 2 In at 3.71 Å [2 more I at 4.07 Å]. I has 5 In (1 at 3.27 and 4 at 3.50 Å).", "Formation energy: −0.480 eV per atom, from tetragonal In (space group I4/mmm) and solid I₂ (space group Cmce).", "Magnetism: no moments survive from a start with parallel spins.", "Band gap (PBE): 1.39 eV, direct, at a point near k = (0, 1, 0.35). Spin–orbit coupling, which is left out, may narrow this gap. In our tests on 207 iodides, pooled over methods from PBE and r²SCAN to hybrids and G₀W₀, it took 0.2 eV off the gap in the median, and up to 0.5. Here k is in the reciprocal axes of the conventional cell."]}, "run_times": {"this_calculation": ["VASP, PBE single point (4 atoms, 36 k-points, spin-polarised, light settings): 24 s on 16 vCPUs (AMD EPYC).", "The learned potential PET-OMat, finite-difference Hessian to precondition DFT's relaxation, 2 runs (4 atoms): 8 to 9 s each on 4 vCPUs (AMD EPYC).", "VASP, PBE relaxation, 2 runs (4 atoms): 52 s (36 k-points, 5 steps) and 58 s (144 k-points, 4 steps) on 16 vCPUs (AMD EPYC).", "VASP, PBE single point with band energies (4 atoms, 75 k-points, bands at 121 k-points): 50 s on 16 vCPUs (AMD EPYC).", "Together these used 50 vCPU-minutes."]}}